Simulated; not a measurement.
{"formula": "NbCrRu", "space_group": "Amm2", "property": "altermagnetism and spin splitting", "method": {"name": "r²SCAN", "program": "dft", "known_error": "Its classing of a given order agreed with a second analysis for all 137 antiferromagnets in our tests, so it is as sure as the calculated order and structure."}, "notes": ["The remaining notes are on the crystal's structure and ground state.", "r²SCAN puts the magnetic metals Cr, Fe and Co too low in energy beside many of their compounds, so one that has been made can seem unstable, most of all where that element is among its competing phases.", "r²SCAN can give a metal moments that are too large, or that the real one lacks, and can choose the wrong order."], "caution": "The crystal's structure or ground state is in some doubt; see the notes after the results.", "structure": {"cell": {"a": 8.296, "b": 5.109, "c": 8.362}, "sites": [["Nb", "4c", 0.1807, 0, 0], ["Nb", "4c", 0.3122, 0, 0.3331], ["Cr", "2a", 0, 0, 0.4906], ["Cr", "2b", 0.5, 0, 0.8357], ["Cr", "4d", 0, 0.242, 0.255], ["Ru", "4c", 0.2481, 0, 0.672], ["Ru", "4e", 0.5, 0.2436, 0.0749]], "relaxed_in": "r²SCAN", "starting_structure": "a calculated one from the Alexandria database"}, "values": {"is_altermagnet": false, "largest_spin_moment_within_a_sphere_μB": 1.66}, "ground_state": {"method": "r²SCAN", "program": "dft", "energy_above_hull_meV_per_atom": 168, "magnetic_order": "antiferromagnetic"}, "notes_on_the_results": {"notes": ["In the calculated order, spins are opposed in all of the Cr1–Cr3 pairs at 2.33 Å and in none of the Cr3–Cr3 pairs at 2.47 Å. An element's sites are numbered as they come in the structure. The real crystal's pattern can be another.", "It isn't an altermagnet, since a translation takes one spin's atoms to the other's, which makes the two spins' bands the same at every k-point. None of the orders that were searched is one.", "The remaining notes are on the crystal's structure and ground state.", "In its magnetic order, a distortion shifts atoms by up to 0.02 Å, which is averaged out in the structure that is given."]}}